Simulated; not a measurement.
{"material": "amorphous Al₆₈Lu₃₂ oxide", "nominal_atomic_percent": {"Al": 27.2, "Lu": 12.8, "O": 60.0}, "how_its_cells_were_made": "The learned potential PET-MAD-S 1.6 cooled 6 melts of about 100 atoms (starting temperature 3300 to 3900 K) at 73 to 86 K/ps, with its pressure corrected to DFT's, to 45% of their starting temperature, and then to 300 K in a few ps. VASP, in r²SCAN+rVV10 without spin, then relaxed each glass's atoms and volume at 0 K. Springs kept the hot anions from pairing. So fast a quench leaves more disorder than a real glass has, and the composition may really crystallise or unmix.", "cell": "Number 5 of 5. One cell's values scatter about the glass's.", "atoms_in_the_cell": {"Al": 27, "Lu": 13, "O": 60}, "structure": {"method": "A learned potential's quench, last relaxed in r²SCAN+rVV10 by our DFT code.", "cubic_cell_side_angstrom": 10.543, "positions_angstrom": {"Al": [[8.81, 0.43, 7.19], [7.41, 8.39, 6.76], [8.76, 7.43, 4.32], [1.75, 4.03, 4.36], [2.23, 10.25, 1.76], [8.14, 2.33, 0.9], [5.87, 0.27, 6.22], [0.61, 5.42, 6.69], [5.31, 3.47, 4.3], [0.65, 1.71, 0.12], [2.96, 6.99, 5.49], [1.18, 8.75, 3.78], [1.59, 9.92, 8.41], [1.05, 1.47, 6.38], [10.18, 7.0, 1.91], [8.7, 4.97, 0.36], [3.06, 3.24, 6.62], [4.51, 8.52, 7.97], [0.83, 5.02, 9.75], [8.1, 4.38, 5.61], [0.27, 8.57, 6.34], [5.45, 0.19, 1.13], [3.8, 1.01, 8.52], [7.58, 1.51, 4.39], [1.38, 7.99, 10.46], [9.24, 4.33, 3.16], [7.07, 0.02, 9.63]], "Lu": [[3.46, 2.9, 1.4], [3.03, 6.24, 2.13], [5.48, 8.24, 3.68], [5.92, 5.56, 7.16], [9.26, 3.37, 8.23], [3.63, 0.74, 4.22], [6.16, 7.94, 0.23], [5.92, 4.96, 1.07], [3.63, 5.58, 9.14], [0.02, 1.42, 3.18], [8.85, 9.69, 1.62], [9.28, 7.55, 8.92], [6.04, 2.9, 8.76]], "O": [[9.93, 1.75, 6.98], [4.21, 2.08, 9.88], [1.46, 1.05, 4.68], [7.62, 0.48, 5.86], [6.03, 9.32, 7.37], [8.04, 3.79, 1.89], [5.22, 6.83, 1.82], [0.75, 10.22, 6.91], [1.13, 7.23, 2.8], [8.78, 5.64, 4.32], [0.21, 3.52, 3.55], [1.61, 5.1, 8.17], [4.23, 4.15, 7.49], [7.43, 6.97, 7.77], [0.43, 9.89, 2.44], [8.92, 9.2, 7.3], [3.83, 4.8, 0.55], [6.88, 1.17, 0.58], [5.84, 1.76, 4.59], [2.57, 8.98, 0.63], [8.47, 0.71, 3.13], [3.35, 9.84, 8.2], [4.09, 0.8, 2.03], [0.57, 3.32, 10.05], [7.86, 1.11, 8.54], [9.9, 5.31, 1.67], [8.36, 3.07, 4.44], [1.67, 1.49, 1.58], [9.69, 5.43, 9.46], [3.9, 6.91, 4.05], [5.72, 4.91, 9.35], [2.6, 1.68, 7.37], [1.38, 3.32, 6.03], [7.35, 3.8, 7.25], [7.99, 3.45, 10.05], [4.11, 7.11, 6.87], [10.38, 7.0, 6.98], [5.44, 10.03, 10.03], [5.24, 3.52, 2.54], [8.75, 7.79, 2.61], [10.23, 7.98, 0.46], [4.94, 9.88, 5.05], [4.63, 7.46, 9.35], [2.54, 4.33, 2.82], [9.62, 4.57, 6.57], [3.64, 3.11, 4.91], [7.23, 7.93, 5.07], [6.26, 4.73, 5.15], [2.76, 9.56, 3.3], [1.79, 6.26, 0.04], [5.2, 1.33, 7.44], [6.27, 9.41, 1.98], [1.85, 8.33, 5.46], [10.05, 8.59, 4.72], [7.55, 6.28, 0.36], [1.24, 0.56, 9.58], [8.01, 9.18, 10.13], [1.84, 5.6, 5.37], [0.97, 8.36, 8.81], [9.62, 1.38, 0.88]]}}, "density": {"method": "The volume that VASP's r²SCAN+rVV10 gave after the learned potential's quench.", "known_error": "It was 4% from the measured density (root mean square) in 45 oxide glasses and dense films.", "g_per_cm3": 5.61}, "thermal_conductivity": {"method": "Calculated by the harmonic theory of Allen and Feldman, in r²SCAN+rVV10 without spin, by our plane-wave PAW DFT code. That relaxed the cell's atoms again at its volume, to 0.003 eV/Å, and found its force constants by perturbation theory, at 500 eV and Γ. They were interpolated to 4×4×4 wavevectors, with the long-ranged forces of the Born charges. A mode's diffusivity sums its couplings to the others by the heat flux, and we gave that sum's delta function a Gaussian's standard deviation of 1.3 meV, which is four spacings of the lower half of the modes. The modes have Bose–Einstein statistics, and the structure is frozen at every temperature. Anharmonicity, the long free paths of sound waves, any electrons' heat and a film's interfaces are left out.", "known_error": "It usually reads low, and it failed its check on films. For about 55 bulk oxide glasses at room temperature, it gave a median 0.8 of the measured value, and 0.65 to 1.1 for eight in ten. About a quarter of those were measured as diffusivities, which we multiplied by our own heat capacities. For 19 oxide and nitride films the median was 0.8 too, but that range was 0.5 to 1.6, and it predicted the changes between one laboratory's films no better than assuming none. In–Zn and In–Ga–Zn oxides read 0.45 to 0.75, and no oxide of Hf or Zr could be checked. Other temperatures are nearly unchecked, and the cold values can be much lower still, as Si₃N₄'s was at 100 K.", "at_300_k_w_per_m_k": 0.989, "along_x_y_and_z_at_300_k_w_per_m_k": [0.994, 1.02, 0.953], "by_temperature_w_per_m_k": {"100 K": 0.419, "150 K": 0.625, "200 K": 0.784, "250 K": 0.902, "300 K": 0.989, "400 K": 1.1, "500 K": 1.17, "600 K": 1.21}}, "dielectric_response": {"method": "Perturbation theory in r²SCAN+rVV10 by our DFT code, on a shifted 2×2×2 mesh, with the ions' part from the harmonic modes at Γ. One soft mode can dominate that part in a cell.", "known_error": "These weren't themselves checked against measurements. In 356 oxide cells both constants were a median 2% above those of a method in VASP, whose static constant erred by about 25% against measured oxides. That one was 1.6 to 1.8 times too high for five of nine films with much La or Zr, and only 0.4 to 0.6 of the four highest measured constants, those of Nb₂O₅, SrTa₂O₆, LaLuO₃ and a bismuth borate.", "electronic_dielectric_constant": 3.23, "static_dielectric_constant": 11.8, "mean_born_charges_e": {"Al": 2.77, "Lu": 3.5, "O": -2.01}}, "notes_on_the_results": {"remarks": ["One melt gave no relaxation. The relaxation stalled."]}, "run_times": ["r²SCAN+rVV10 relaxation, perturbation theory with a field and Allen–Feldman sums in our DFT code (100 atoms): 477 s on 16 vCPUs (AMD EPYC)."]}